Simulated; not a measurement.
{"formula": "CdSb", "space_group": "Pbca", "property": "spin–orbit splittings at the band edges", "method": {"name": "r²SCAN with spin–orbit coupling", "program": "dft", "known_error": "In our tests on 11 semiconductors with no atom heavier than tellurium, r²SCAN's split-off energies were typically 5% under the measured ones (in Carrier and Wei, arXiv:cond-mat/0403409), while its gaps are usually too narrow, and its spin splittings have had only one test against measurement (Sakano et al., arXiv:1205.3005)."}, "notes": ["The bands, and so the gap, were made self-consistent with spin–orbit coupling, with no atom moved.", "The crystal has an inversion, which with time reversal keeps every level twofold, so no band's spins are split.", "Coordinates of k are in the reciprocal axes of the conventional cell."], "caution": "The crystal's structure or ground state is in some doubt; see the notes after the results.", "values": {"r²SCAN_gap_without_the_coupling_eV": 0.35, "r²SCAN_gap_with_the_coupling_eV": 0.33, "valence_top_at": "near k = (0.44, 0, 0)", "conduction_bottom_at": "near k = (0.28, 0.22, 0.13)", "valence_spin_splitting_meV": 0, "valence_spin_splitting_coefficient_α_eV_Å": 0, "conduction_spin_splitting_meV": 0, "conduction_spin_splitting_coefficient_α_eV_Å": 0}, "measured": ["The measured band gap is 0.45 eV, an indirect gap, at room temperature, by infrared absorption, on a single crystal, taken here to be of the form with space group Pbca (Ermanis and Miller, Journal of The Electrochemical Society, 1961).", "A measured gap includes the effects of vibrations and of spin–orbit coupling, which usually narrow it, and an optical one is lower again by the exciton's binding. Where the gap is indirect, a value that isn't said to be direct or indirect may be the lowest direct gap.", "Measured: band gap 0.46 eV (298 K).", "Measured: band gap 0.45 eV (298 K).", "Measured: band gap 0.46 eV."], "structure": {"cell": {"a": 6.496, "b": 8.281, "c": 8.575}, "sites": [["Cd", "8c", 0.0454, 0.1203, 0.1331], ["Sb", "8c", 0.1395, 0.5741, 0.8965]], "relaxed_in": "r²SCAN+rVV10", "starting_structure": "a measured one from the Crystallography Open Database"}, "ground_state": {"method": "r²SCAN+rVV10", "program": "dft", "energy_above_hull_meV_per_atom": 0, "magnetic_order": "none"}, "notes_on_the_results": {"notes": ["Without the coupling, neither edge is a threefold level that lies clear of the other bands, so no split-off energy is given.", "The remaining notes are on the crystal's structure and ground state.", "In r²SCAN+rVV10, a gap as narrow as this crystal's is often half the real one, or less."]}, "run_times": {"this_property": ["r²SCAN single point, 2 runs (16 atoms): 13 s (24 k-points) and 25 s (96 k-points) on 4 vCPUs (AMD EPYC).", "r²SCAN single point with band energies, 3 runs (16 atoms, 54 k-points): from 16 s (bands at 43 k-points) to 20 s (bands at 85 k-points) on 16 vCPUs (AMD EPYC), summing to 53 s.", "r²SCAN single point with band energies (16 atoms, 54 k-points, bands at 7 k-points): 24 s on 4 vCPUs (AMD EPYC).", "r²SCAN+SOC single point with band energies (16 atoms, 54 k-points, with a search for the band edges over many further k-points): 39 s on 16 vCPUs (AMD EPYC).", "Together these used 29 vCPU-minutes."]}}